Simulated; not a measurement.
{"formula": "BN", "space_group": "P6_3mc", "property": "self-trapping of a carrier as a small polaron", "of": {"carrier": "electron"}, "method": {"name": "r²SCAN supercell at one k-point, searched from several distortions in PBEsol, with the carrier's self-interaction avoided by taking its energy from an orbital of the distorted, neutral cell and its forces from a run with a twentieth of it", "program": "VASP 6.6.1, with our DFT code for the permittivities", "known_error": "In 34 cases in oxides and halides, of which only three were free holes, it agreed with measurement on whether a carrier traps itself."}, "notes": ["A starting distortion around a single atom was calculated for B, and for no other element.", "The remaining notes are on the crystal's structure and ground state.", "The gap in r²SCAN is typically 20 to 30% too narrow, by our tests."], "structure": {"cell": {"a": 2.544, "c": 4.208}, "sites": [["B", "2b", "1/3", "2/3", 0], ["N", "2b", "1/3", "2/3", 0.3746]], "relaxed_in": "r²SCAN", "starting_structure": "a calculated one from the Materials Project"}, "values": {"trapping_energy_eV": 0.0}, "ground_state": {"method": "r²SCAN", "program": "our DFT code", "energy_above_hull_meV_per_atom": 78, "magnetic_order": "none"}, "notes_on_the_results": {"notes": ["The supercell has 128 atoms, and its images lie 9.8 Å apart. In that cell, at one mean-value k-point, away from Γ, VASP relaxed two starting distortions with PBEsol, in which none bound the electron, and then the likeliest of them with r²SCAN. In r²SCAN, at that k-point, the undistorted cell's lowest empty orbital is 75% on B and 25% on N, counting only what lies within spheres about the atoms, which would miss much of it if it is s-like.", "No self-trapped electron was found. From the likeliest starting structure it spread too far to count as localised in both functionals, even when the forces that it exerts on the atoms were artificially increased. So the trapping energy is given as 0. A large polaron, wider than the cell, isn't ruled out.", "The remaining notes are on the crystal's structure and ground state.", "The crystal lies 78 meV per atom above another structure of this formula, a measured one (COD 9008997) in space group P6_3/mmc, whose strongest bonds, judged by their lengths, form layers."]}, "run_times": {"this_property": ["Our DFT code, r²SCAN single point (4 atoms, 486 k-points): 4 s on 4 vCPUs (AMD EPYC).", "Our DFT code, r²SCAN DFPT Γ-point phonons, permittivity and Born charges with their ground state (4 atoms, 486 k-points, further k-points of its own for the field's response): 9 s on 4 vCPUs (AMD EPYC)."]}}